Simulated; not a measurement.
{"formula": "Cs2LiY(BH4)6", "space_group": "Fm-3", "property": "lattice thermal conductivity", "of": {"temperature_K": 300}, "method": {"name": "the phonons' Boltzmann equation with three-phonon, four-phonon and isotope scattering, and wave-like tunnelling between branches, on forces from r²SCAN", "program": "The DFT code, phono3py 4.13 and FourPhonon 1.3, with our own scripts for the force constants", "known_error": "In our tests near 300 K, some in PBEsol, crystals that were too anharmonic for this method or had imaginary modes came out at 0.3 to 4 times the measured value."}, "notes": ["The crystal is taken as perfectly ordered, and any mixing of its elements on one kind of site, as in a solid solution, would usually lower the conductivity, and greatly if their masses differ widely.", "Wavevectors q are in the reciprocal axes of the conventional cell.", "The remaining notes are on the crystal's structure and ground state.", "The gap in r²SCAN is typically 20 to 30% too narrow, by our tests."], "caution": "Some of these results are doubtful; see the notes after them.", "structure": {"cell": {"a": 11.099}, "sites": [["Cs", "8c", 0.25, 0.25, 0.25], ["Li", "4a", 0, 0, 0], ["Y", "4b", 0.5, 0.5, 0.5], ["B", "24e", 0.2507, 0, 0], ["H", "48h", 0, 0.0911, 0.1909], ["H", "48h", 0, 0.1851, 0.4092]], "relaxed_in": "r²SCAN", "starting_structure": "a calculated one from the Materials Cloud three-dimensional crystals database, as copied in the data set Massive Atomic Diversity"}, "values": {"conductivity_W_per_m_K": null}, "ground_state": {"method": "r²SCAN", "program": "dft", "energy_above_hull_meV_per_atom": 0, "magnetic_order": "none"}, "notes_on_the_results": {"notes": ["The conductivity isn't settled, since at 300 K the calculated widths of its phonons are on average 39.1% of their frequencies, counting none as over 100%, and we trust this perturbation theory only up to 8%. Without four-phonon scattering, whose calculated rates are unsure once they are so high, the mean width would be 10.8%. The fitted force constants give no imaginary phonon.", "The solution itself came to 0.89 W/(m K), as a mean over directions. That and the figures below may be far off, and count as no values. In our tests, crystals that were too anharmonic mostly came out at 0.4 to 0.9 times their measured conductivities, but CuI at 4 times. The force constants were fitted to the forces in 44 randomly displaced supercells, with Born charges found by perturbation theory with r²SCAN.", "The heat capacity is 1.77 MJ/(m³ K). In displacements as large as classical thermal motion's, the cubic forces are 19% of the harmonic ones. The strongest bonds set that figure, which says little of a loosely held atom. Over all the modes, most of which carry little heat, the phonons' widths are on average 39.1% of their frequencies, and would be 10.8% without four-phonon scattering. Four-phonon collisions make 31% of the scattering of those that carry the heat.", "Half of the heat is carried by phonons below 35 cm⁻¹, and nine tenths below 170, in a spectrum that reaches 2509 and whose widest gap runs from 1347 to 2303. Half is carried by free paths of over 3.1 nm, in modes that hold 0.77% of the heat capacity. Half is carried by phonons that are faster than 1.6 km/s, and half by those that live longer than 1.7 ps. These medians follow whichever modes still carry the heat, so more scattering can raise them.", "By frequency, in steps of 25 cm⁻¹ from zero, the shares of the heat are 12, 57, 3, 5, 6, 6, 2, 2 and 3%, with 5% above 225. By branch, counted from the lowest at each wavevector, the first 6 carry 22, 25, 18, 1, 1 and 3%, and the other 96 together 30%.", "These are the 8 modes with the largest shares of the heat on this mesh of 125 wavevectors, each with its number of equivalent wavevectors, its frequency, speed and lifetime, and their joint share: branch 2 at q = (2/5, 0, 0), ×6, 27 cm⁻¹, 1.6 km/s, 8.3 ps, 15.1%; branch 1 at q = (2/5, 0, 0), ×6, 27 cm⁻¹, 1.6 km/s, 6.4 ps, 11.6%; branch 3 at q = (1/5, 1/5, 1/5), ×8, 36 cm⁻¹, 1.9 km/s, 2.8 ps, 10.5%; branch 3 at q = (2/5, 0, 0), ×6, 38 cm⁻¹, 2.3 km/s, 1.7 ps, 6.4%; branch 1 at q = (1/5, 1/5, 1/5), ×8, 19 cm⁻¹, 1.5 km/s, 2.4 ps, 5.4%; branch 2 at q = (1/5, 1/5, 1/5), ×8, 19 cm⁻¹, 1.5 km/s, 2.4 ps, 5.4%; branch 1 at q = (3/5, 1/5, 1/5), ×24, 32 cm⁻¹, 0.93 km/s, 1.4 ps, 2.5%; branch 2 at q = (3/5, 1/5, 1/5), ×24, 34 cm⁻¹, 0.79 km/s, 1.5 ps, 2.1%. The modes nearest Γ also stand for the longer waves that the mesh misses, so their shares, and those of the lowest frequencies, depend on the mesh. The four-phonon rates are sampled at random, so the lifetime and share of a mode that is scattered mostly that way can be far off.", "It would be 11% higher without four-phonon scattering, the same with one isotope of each element, and the same by relaxation times. Tunnelling between modes gives 85% of it, or 0.75 W/(m K), which is left out of the shares of the heat above. Our own correction for the longest sound waves, which phono3py's mesh samples poorly, gives 3% of the conductivity. In grains of 100 nm, whose walls scatter every phonon, it is 0.88 W/(m K), or 99% as much. That includes 0.75 W/(m K) of tunnelling, which was calculated again with the walls' scattering added to the modes' widths. Of the heat in those grains, tunnelling aside, half is carried below 36 cm⁻¹ and nine tenths below 177, and the lowest three branches carry 63%. Tunnelling isn't calculated again for the mean values without four-phonon scattering and with one isotope of each element, but is held at 0.75 W/(m K).", "By the fitted force constants, the lowest optical mode at Γ is 44 cm⁻¹, with 100% of its kinetic energy on Cs; and the lowest mode of the waves that double the cell, at L, is 35 cm⁻¹, moving the atoms mostly across the wavevector, with 84% of its kinetic energy on Cs. Under 40 cm⁻¹ the fit can be off by tens of cm⁻¹, and can hide a weak instability. A mode can be low because its atoms are heavy, so these shares needn't show which atom is held most loosely.", "At 300 K its phonons are strongly damped. Heat then also shifts their frequencies, which is left out, and can change the value by a third or more. The widths and the four-phonon share may be too high, and the conductivity too low, since the crystal has stiff bonds, with phonons up to 2509 cm⁻¹, and where such bonds swing, as in a molecular ion, this method can overstate four-phonon scattering. Hydrogen's zero-point motion is large, and its effect on the force constants is left out. In our test, r²SCAN gave LiH 1.5 times its measured conductivity, and NaH 3 times a pressed pellet's.", "A separate calculation of its harmonic spectrum, by frozen waves, found no imaginary mode at its own wavevectors."]}, "run_times": {"this_property": ["Drawing of randomly displaced supercells: 3 s on 4 vCPUs (AMD EPYC).", "r²SCAN single point, 48 runs: from 5 s (102 atoms, 9 k-points) to 20 s (170 atoms, 2×2×2 k-mesh) on 16 vCPUs (AMD EPYC), summing to 10 min.", "r²SCAN DFPT permittivity and Born charges with their ground state (34 atoms, 3×3×3 k-mesh, further k-points of its own for the field's response): 8 s on 16 vCPUs (AMD EPYC).", "phono3py and FourPhonon, phonon Boltzmann transport with three-phonon scattering and randomly sampled four-phonon processes, after a fit of force constants to given forces (34 atoms, 125 three-phonon q-points): 2.4 min on 16 vCPUs (AMD EPYC).", "Together these used 3.4 vCPU-hours."]}}